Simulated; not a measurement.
{"formula": "HgVBr3", "space_group": "P-1", "property": "plasma frequency and Fermi velocity", "method": {"name": "r²SCAN+U+rVV10 (U = 1 eV on V)", "program": "The DFT code and BoltzTraP2 26.3.1", "known_error": "In our tests on 28 metals, its plasma frequencies missed the measured ones by 13% in the median and were mostly too high, most of all in the magnets Fe and FeSn, at 1.7 and 2.6 times the measured."}, "notes": ["BoltzTraP2 interpolated the bands from 962 irreducible k-points. The sums over the Fermi surface are at 300 K, without spin–orbit coupling. The plasma frequency is Drude's, unscreened. All electrons are taken to have one mean free path λ, which isn't calculated. Correlations that make electrons heavier are left out.", "These figures depend on the U, and this method can leave a real Mott insulator metallic.", "These are the figures of the magnetic order that is given, and can change much with that order.", "The remaining notes are on the crystal's structure and ground state.", "r²SCAN+U+rVV10 can choose the wrong magnetic order, or give one to a crystal that really has none.", "With a U, an order of the d orbitals can distort a crystal far more than it really does."], "caution": "Some of these results are doubtful; see the notes after them.", "structure": {"cell": {"a": 6.337, "b": 6.349, "c": 9.579, "alpha": 89.29, "beta": 71.5, "gamma": 61.11}, "sites": [["Hg", "2i", 0.1752, 0.1516, 0.4918], ["V", "2i", 0.1699, 0.6705, 0.0005], ["Br", "2i", 0.0423, 0.4013, 0.1655], ["Br", "2i", 0.2546, 0.9487, 0.8359], ["Br", "2i", 0.3948, 0.696, 0.1657]], "relaxed_in": "r²SCAN+U+rVV10 (U = 1 eV on V)", "starting_structure": "a calculated one from the Alexandria database"}, "values": {"plasma_frequency_eV": 0.62, "rms_fermi_velocity_1e5_m_per_s": 1.33, "resistivity_times_mean_free_path_1e-16_ohm_m2": 214, "lowest_plasma_frequency_eV": 0.24, "highest_plasma_frequency_eV": 0.79, "resistivity_times_mean_free_path_along_best_axis_1e-16_ohm_m2": 134, "resistivity_times_mean_free_path_along_worst_axis_1e-16_ohm_m2": 714, "spin_polarisation_of_current_percent": 20}, "ground_state": {"method": "r²SCAN+U+rVV10", "program": "dft", "energy_above_hull_meV_per_atom": 169, "magnetic_order": "ferromagnetic", "kind_of_order_is_decided_in_this_method": false}, "notes_on_the_results": {"notes": ["The plasma frequency is 0.79 eV at 14° from a, 0.68 at 19° from the normal to the ac plane and 0.24 at 4° from the normal to the ab plane, with a root mean square of 0.62.", "The resistivity times λ is 134 × 10⁻¹⁶ Ω m² at 10° from [110], 192 at 15° from [1−10] and 714 at 11° from the normal to the ab plane, with a harmonic mean of 214.", "The mean plasma frequency is 0.48 eV for the majority spin and 0.39 eV for the minority spin, which add in squares. In these sums the two spins have 0.22 and 0.04 states per eV and atom, with root-mean-square velocities of 1.12 and 2.20 × 10⁵ m/s. With one relaxation time, the current's spin polarisation is 20%, in favour of the majority spin.", "In this method it has few carriers, whose number rests on a slight overlap of the bands, so these figures are only rough.", "The remaining notes are on the crystal's structure and ground state.", "The crystal's relaxation began in space group R-3 with 10 atoms in the primitive cell, and didn't keep that symmetry.", "The magnetic order is undecided, since the lowest states are too close to rank with confidence.", "The crystal comes out as a metal with its U, which suits insulators: a U favours moments, and an order of charges or orbitals that would open a gap can be missed."]}, "run_times": {"this_property": ["r²SCAN+U+rVV10 single point with band energies, 6 runs (10 atoms, 360 k-points, spin-polarised): from 33 s (bands at 481 k-points) to 6.0 min (bands at 320 k-points) on 16 vCPUs, summing to 13 min.", "BoltzTraP2, band interpolation and Boltzmann transport, 3 runs (10 atoms, 4 bands): from 2 s (132 irreducible k-points) to 5 s (962 irreducible k-points) on 4 vCPUs (Intel Xeon), summing to 9 s.", "Together these used 3.4 vCPU-hours."]}}